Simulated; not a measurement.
{"formula": "RbCrMoF6", "space_group": "C2/c", "property": "electric field gradients and quadrupole couplings", "method": {"name": "r²SCAN+U (U = 1 eV on Cr and 2.7 eV on Mo)", "program": "dft", "known_error": "In our tests on 74 crystals, none a known magnet or with a U, 83 quadrupole couplings lay typically 10% from the measured ones, but small ones can be far off, and in four salts with nearly degenerate d orbitals Fe's Mössbauer splittings were mostly 1.6 to 3 times too large."}, "notes": ["The gradients are for atoms at rest. Vzz is the tensor's principal value of largest size. A coupling is the size of eQVzz/h, for the isotope's tabulated quadrupole moment Q (Stone, IAEA, INDC(NDS)-0833, 2021). A site's number counts its element's sites in the structure's order.", "The gradients are those of the magnetic state, whose order, uneven filling of the orbitals or slight distortion can give a site a gradient or an asymmetry that the structure's symmetry forbids. Where it makes a site's atoms differ, the largest is given. An NQR line leaves out the hyperfine field of that order, which would split it.", "The remaining notes are on the crystal's structure and ground state.", "The gap in r²SCAN+U may be too narrow, but a U on Mo or W can also open a gap in a crystal that is really a metal.", "r²SCAN+U can choose the wrong magnetic order, or give one to a crystal that really has none.", "With a U, an order of the d orbitals can distort a crystal far more than it really does."], "caution": "Some of these results are doubtful; see the notes after them.", "structure": {"cell": {"a": 5.801, "b": 9.45, "c": 11.983, "beta": 91.69}, "sites": [["Rb", "4a", 0, 0, 0], ["Cr", "4e", 0, 0.3214, 0.25], ["Mo", "4e", 0, 0.6555, 0.25], ["F", "8f", 0.1323, 0.4819, 0.3419], ["F", "8f", 0.1569, 0.1986, 0.8503], ["F", "8f", 0.1873, 0.1716, 0.3315]], "relaxed_in": "r²SCAN+U (U = 1 eV on Cr and 2.7 eV on Mo)", "starting_structure": "a calculated one from the Alexandria database"}, "values": {"sites": {"Rb": {"Vzz_1e21_V_per_m2": -4.97, "asymmetry": 0.07, "Vzz_axis": "at 31° to its shortest bond (to F)", "isotope": "87Rb", "quadrupole_coupling_size_MHz": 16.0, "highest_NQR_line_MHz": 8.03}, "Cr": {"Vzz_1e21_V_per_m2": -7.3, "asymmetry": 0.24, "isotope": "53Cr", "quadrupole_coupling_size_MHz": 26.5, "highest_NQR_line_MHz": 13.4}, "Mo": {"Vzz_1e21_V_per_m2": 4.04, "asymmetry": 0.34, "isotope": "95Mo", "quadrupole_coupling_size_MHz": 2.15, "highest_NQR_line_MHz": 0.632}, "F1": {"Vzz_1e21_V_per_m2": -6.24, "asymmetry": 0.82}, "F2": {"Vzz_1e21_V_per_m2": 7.31, "asymmetry": 0.42}, "F3": {"Vzz_1e21_V_per_m2": 7.08, "asymmetry": 0.91}}}, "ground_state": {"method": "r²SCAN+U", "program": "dft", "energy_above_hull_meV_per_atom": 91, "magnetic_order": "antiferromagnetic"}, "notes_on_the_results": {"notes": ["Among the atoms of Rb, Vzz lies along 2 different directions.", "Where the asymmetry is near 1, Vzz's sign and axis say little.", "The remaining notes are on the crystal's structure and ground state.", "The crystal's relaxation began in space group P-31c with 18 atoms in the primitive cell, and didn't keep that symmetry.", "The lowest calculated mixture of competing phases rests on the fitted energy of Mo, with which that metal's compounds are usually off by 0.1 eV for each of its atoms, and seldom by over 0.3. Alloys and other metal-rich compounds of Mo are left out in r²SCAN+U, and one of them might lower the mixture.", "The electrons with a U may settle in several states, and this is the lowest that a search found in this cell."]}, "run_times": {"this_property": ["r²SCAN+U single point with electric field gradients (36 atoms, 60 k-points, spin-polarised): 80 s on 16 vCPUs (Intel Xeon)."]}}